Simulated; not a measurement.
{"formula": "FeNiPd4", "space_group": "Cmmm", "property": "magnetic moments under pressure", "method": {"name": "r²SCAN, from cells of slightly less and more volume with the shape and atoms relaxed, at 0 K", "program": "dft", "known_error": "In our tests of r²SCAN on three strongly magnetic metals, the net moment's fall with pressure was within 12% of the measured one in two of them, but three times too small in YFe₂, and in 29 crystals whose d ln m/d ln V was 1 or more, another meta-GGA found no magnetic order in half, and typically differed by a factor of two in the rest."}, "notes": ["The remaining notes are on the crystal's structure and ground state.", "r²SCAN can give a metal moments that are too large, or that the real one lacks, and can choose the wrong order."], "values": {"log_moment_slope_with_log_volume": 0.11, "hydrostatic_bulk_modulus_GPa": 185}, "structure": {"cell": {"a": 3.888, "b": 10.988, "c": 3.889}, "sites": [["Fe", "2a", 0, 0, 0], ["Ni", "2c", 0.5, 0, 0.5], ["Pd", "4i", 0, 0.344, 0], ["Pd", "4j", 0, 0.1576, 0.5]], "relaxed_in": "r²SCAN", "starting_structure": "a guess, made by putting other elements into another crystal's structure, and relaxing or resizing it with learned potentials"}, "ground_state": {"method": "r²SCAN", "program": "dft", "energy_above_hull_meV_per_atom": 0, "magnetic_order": "ferromagnetic"}, "notes_on_the_results": {"notes": ["With 2% less and more volume (steps of 0.02 in ln V), and the shape and atoms relaxed, in the same magnetic order, the pressure changes by +3.90 and −3.50 GPa, which is a bulk modulus of 185 GPa. Each 1% of volume changes a by 0.35%, b by 0.29% and c by 0.36%.", "The integral of the spin density's size, which is 1.03 μB per atom, changes by −0.23% when squeezed and by +0.22% when stretched, so d ln m/d ln V is 0.11. The net moment changes by −0.005 and +0.006 μB per formula unit."]}, "run_times": {"this_property": ["r²SCAN relaxation in a fixed cell, 6 runs (6 atoms, 972 k-points, spin-polarised): from 17 s (1 step) to 27 s (3 steps) on 16 vCPUs (AMD EPYC), summing to 2.2 min."]}}